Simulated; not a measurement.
{"step": "Ni(CH2CHCH2)(Cp)* → Ni(CH2CHCH)(Cp)* + H*", "covered_by": "CH3*, 4 in the cell, or 3.5 a nm²", "abbreviations": {"Cp": "cyclopentadienyl, C5H5"}, "face": "NiSi(111)", "about": "Part of a network of reactions for the thermal atomic layer deposition of NiSi on itself. The slab was cut from the crystal at rev-vdW-DF2's lattice (a = 5.156, b = 3.364, c = 5.600 Å), and is 8.2 Å thick, with its lowest 57% of atoms held and Ni and Si outermost. In rev-vdW-DF2 it had the lowest surface energy, by only 1 to 3%, of 39 endings of 9 low-index faces that aren't polar, each in its smallest cell, at chemical potentials midway between those of the film's equilibria with its two neighbouring solids. In rev-vdW-DF2's tests of this slab with Cl, CO and an adatom, a finer k-mesh than the energies' moved an energy of adsorption by up to 0.01 eV (0.8%), a wider cell (where the site was the same) by 0.009 eV (0.7%), and more held layers by 0.03 eV (2.3%), where the percentages are of those energies' mean size.", "method": "Plane-wave PAW DFT in our DFT code. rev-vdW-DF2 made the structures and vibrations, from starts that learned potentials proposed, and r²SCAN+rVV10, optB88-vdW and RPBE are single points on those structures. optB88-vdW is close kin to rev-vdW-DF2, so their agreement shows little. RPBE has no dispersion, so it binds large fragments too weakly, to the slab and to each other. A star marks what is adsorbed. Energies are electronic, with no zero-point energy unless they say so. PET-MAD ran with D3 dispersion. The slab is Ni42Si48, with its lowest 51 atoms held, in a cell of 1.16 nm² by 27.5 Å, with a dipole correction. Its k-mesh is 2×2 shifted for structures and 3×3 shifted for energies, which are extrapolated from a Gaussian smearing of 0.2 eV. Each energy had a search for lower electronic states. rev-vdW-DF2's also tested for a magnet, and the other methods have spin only where it found one. In a bond or a structure the slab's atoms are marked (s) and the layer's (l), and z is from the slab's highest atom under the layer alone. Atoms count as bonded within 1.22 times the sum of their covalent radii plus 0.1 Å, and hollows of different stacking aren't told apart. Wavenumbers are with the slab held still, so by the reduced mass the stretch of a bond to one of its atoms is too low, by up to about half where that atom is much the lighter. The layer is held still too, so the stretch of a heavy atom's bond to one of its light atoms can be several times too low. The layer's copies are spectators, and whatever the equation names is added to them. Every structure has that same count, which stay whole on the slab but are arranged anew, and its energy is taken against the layer alone, as its own search arranged it, which needn't be the lowest way. What is added can squeeze the spectators into the rest of a small cell, which can cost more than on a wide face at this coverage. Only a metal atom that is added, bare or in a complex, may bond to spectators, and not if one of its ligands is their like. Any other bond to one counts as another species, and so as another step. Whether such a layer would form, or last at a process's temperature, isn't tested here. Each reactant and product is at its lowest found, in a cell of its own with the whole layer. But Ni(CH2CHCH2)(Cp)* was sought by landing the free molecule, so a lower form may lie behind a barrier. A path may pass through such a form, and the values still count from the given one.", "the_layer_alone_in_rev-vdW-DF2": {"copies_by_their_bonds": {"C to 1 Si": 4}}, "search": "The learned potential PET-MAD began 18 scans and 40 guesses with the bonds half made, tried tops in 64 further arrangements of the spectators, and refined the lowest. A further search put DFT's top on the clean face among the spectators. Another search began from a low pose of Ni(CH2CHCH2)(Cp)* that DFT had relaxed. DFT tried only the lowest few paths, and a lower one may exist. Moves between sites, of the spectators too, are taken to be faster than the step.", "known_errors": ["Against 15 barriers of small molecules on Ru, Rh, Ir and NiAl, derived from measurements (three are those of functionals that match molecular beams, one of them RPBE), the mean absolute error was 0.41 eV (46% of the mean size) in rev-vdW-DF2, 0.50 (55%) in r²SCAN+rVV10, 0.35 (39%) in optB88-vdW and 0.16 (18%) in RPBE. On average rev-vdW-DF2 put the 7 from the gas 0.56 eV (77%) too low, the 5 splittings on the surface 0.29 eV (31%) too low and the 3 recombinations 0.28 eV (22%) too high. In rev-vdW-DF2, 29 differences between them of over 0.2 eV (0.87 on average) were 58% off, and 86% had the right sign. So rev-vdW-DF2 missed our pass mark (0.2 eV and 25%, with differences under 50% off and 85% right in sign). RPBE met it. Trends between faces are barely tested. No measured case had a halogen, a precursor or a large ligand, or was on Mo or a silicide.", "In all 26 whole reactions that were checked against tabulated enthalpies (of metal halides, carbonyls and RuO₄), all four methods put the way from the gaseous precursor to the film too far uphill, by a mean 1.6 to 1.9 eV a molecule (47% to 57% of the mean size). Their spread doesn't show this error, and how it's shared among the steps is unknown.", "That check is of clean faces. Among spectators only two values were checked, water's binding among O on Ru and CO's barrier to burning among O on Rh (with 0.44 of a layer, against the measured 0.5), and the mean absolute error was 0.18 eV (20% of the mean size) in rev-vdW-DF2, 0.33 (37%) in r²SCAN+rVV10, 0.18 (21%) in optB88-vdW and 0.27 (30%) in RPBE. These are too few for a pass.", "A lower arrangement may exist. A fragment that is no step's reactant has seldom had such a start.", "Of 161 random states and tops on covered faces, a search twice as long from another seed found one lower by over 0.1 eV for 29 (18%), by 1.12 eV at most, and only a higher one for 25. It found one for 1 of the 2 that had none.", "In 14 random cases with no spin in the narrower cells, VASP's r²SCAN+rVV10 gave the saddles' heights over their two ends within 0.008 eV of this program's on average (1.0% of their mean size), and 0.04 eV at worst."], "outcome": "The top is a saddle that was converged on DFT's forces, with a negative curvature along its mode. DFT relaxations from its two sides gave the structures before and after it. Those could stop at 0.05 eV/Å, so either may be a shelf and no true minimum. It's the highest point of a path of several stages, not all of which DFT followed.", "top_above_the_free_molecule_eV": {"covered": {"rev-vdW-DF2": -0.24, "r²SCAN+rVV10": -0.3, "optB88-vdW": -0.38, "RPBE": 1.63, "range": "2.01 eV, 315% of their mean size (0.14 eV without RPBE)", "signs": "differ, but only by RPBE's"}, "clean": {"rev-vdW-DF2": -0.68, "r²SCAN+rVV10": -0.9, "optB88-vdW": -0.63, "RPBE": 0.86}}, "rise_of_the_top_from_the_clean_face_eV": {"rev-vdW-DF2": 0.44, "r²SCAN+rVV10": 0.6, "optB88-vdW": 0.25, "RPBE": 0.77, "range": "0.52 eV, 101% of their mean size (0.35 eV without RPBE)", "signs": "agree"}, "entrance": "PET-MAD pressed the molecule through the layer onto the slab and lifted it off in several ways, and DFT relaxed only the highest point of the lowest one or two, with the height of its centre held and springs that keep its bonds from stretching far, which can raise it. A point whose layer then moved by over 0.8 Å is passed over, so the easiest way in may be lower. It lay 3.8 Å from the slab, and at -0.32 eV against the free molecule in rev-vdW-DF2. So no clear barrier over the gas was seen, but the potential may hide one further in. The layer moved by up to 0.5 Å in that relaxation, so a point further in may lie higher.", "in_rev-vdW-DF2": {"apart": {}, "along_the_path": {"before": {"eV_against_the_top_on_the_structures_mesh": -1.18, "parting_C2–H4_Å": 1.1, "bonded": "Ni to 1 Ni and 3 Si; C to 1 Si"}, "top": {"eV_against_the_top_on_the_structures_mesh": 0.0, "parting_C2–H4_Å": 1.6, "bonded": "Ni to 1 Ni and 3 Si; C to 1 Si; H to 1 Si"}, "after": {"eV_against_the_top_on_the_structures_mesh": -0.29, "parting_C2–H4_Å": 2.48, "bonded": "Ni to 1 Ni and 3 Si; C to 1 Si (×2); H to 1 Si"}}, "at_the_top": {"bonds_to_the_slab_Å": {"Ni1–Si(s)": [2.26, 2.34, 2.35], "Ni1–Ni(s)": [2.76], "C2–Si(s)": [1.89], "H4–Si(s)": [1.66]}, "own_bonds_Å": {"C2–C5": 1.4, "Ni1–C7": 2.1, "C5–C7": 1.43, "Ni1–C10": 2.15, "C10–C12": 1.44, "C12–C14": 1.39, "C14–C16": 1.43, "C10–C18": 1.45, "C16–C18": 1.39}, "bader_charge_e": -1.5, "bader_charges_e": {"Ni1": -0.04, "C2": -0.74, "C5": -0.02, "C7": -0.2, "C10": -0.18, "C12": -0.07, "C14": -0.06, "C16": -0.06, "C18": -0.09}, "work_function_eV": {"the_layer_alone": 4.3, "with_it": 4.58}, "to_the_nearest_spectators_Å": ["H11–H(l) 1.94", "H19–H(l) 2.31", "H3–C(l) 2.56"], "structure_Å": "Ni1 0.00 0.00 1.01; C2 0.89 -3.45 1.66; H3 0.70 -4.37 2.24; H4 -0.51 -3.76 0.95; C5 0.76 -2.27 2.40; H6 0.11 -2.31 3.28; C7 1.41 -1.01 2.19; H8 2.42 -1.10 1.78; H9 1.36 -0.31 3.03; C10 -1.08 0.95 2.61; H11 -1.94 1.20 1.98; C12 -1.15 0.03 3.71; H13 -1.83 -0.81 3.79; C14 -0.19 0.40 4.65; H15 0.04 -0.12 5.58; C16 0.47 1.58 4.19; H17 1.26 2.12 4.71; C18 -0.09 1.94 2.96; H19 0.12 2.85 2.39; Si(s) -1.22 -1.20 -0.61; Ni(s) -1.94 1.04 -0.65; Si(s) 0.15 1.88 -0.37; Si(s) 1.78 -0.27 -0.34; Si(s) 1.73 -3.62 -0.02; Si(s) -1.44 -4.16 -0.37; H(l) -3.59 0.29 2.44; H(l) 2.36 3.36 2.21; C(l) -0.49 -6.56 1.66"}}, "notes": ["In rev-vdW-DF2 the minimum just before the top lies 0.29 eV below the lowest state that the reactant's own search found, so no energy or rate is taken from that state.", "The two faces' tops are bound in unlike ways, so their difference includes a change of path."], "run_times": ["a search for a fragment's layers with the learned potential PET-MAD (154 atoms): 2,962 s on 16 vCPUs (AMD EPYC).", "anneals by molecular dynamics, and relaxations with a learned potential, and not DFT (106 atoms): 104 s on one shared H100.", "relaxations with a learned potential, and not DFT (106 atoms): 1 s on one shared H100.", "rev-vdW-DF2 relaxation of a slab in our DFT code, 5 runs (106 atoms): 135 to 466 s each on 16 vCPUs (AMD EPYC, Intel Xeon).", "rev-vdW-DF2 single point on a slab in our DFT code, with a search for lower electronic states, 4 runs (106 to 125 atoms): 98 to 1,226 s each on 16 vCPUs (AMD EPYC, Intel Xeon).", "a search for a fragment's poses with the learned potential PET-MAD (109 atoms): 1,691 s on 16 vCPUs (AMD EPYC).", "a search for a step's saddles with the learned potential PET-MAD, 4 runs (109 to 125 atoms): 1,296 to 2,919 s each on 16 vCPUs (AMD EPYC, Intel Xeon).", "a search for a fragment's poses among spectators with the learned potential PET-MAD (125 atoms): 2,124 s on 16 vCPUs (Intel Xeon).", "rev-vdW-DF2 search for a saddle and its ends in our DFT code, with the learned potential PET-MAD choosing the steps, 3 runs (125 atoms): 956 to 1,586 s each on 16 vCPUs (AMD EPYC, Intel Xeon).", "r²SCAN+rVV10 single point on a slab in our DFT code, with a search for lower electronic states, 2 runs (106 to 125 atoms): 166 to 238 s each on 16 vCPUs (AMD EPYC, Intel Xeon).", "optB88-vdW single point on a slab in our DFT code, with a search for lower electronic states, 2 runs (106 to 125 atoms): 61 to 128 s each on 16 vCPUs (AMD EPYC, Intel Xeon).", "RPBE single point on a slab in our DFT code, with a search for lower electronic states, 2 runs (106 to 125 atoms): 47 to 79 s each on 16 vCPUs (AMD EPYC, Intel Xeon).", "rev-vdW-DF2 force constants of an adsorbate by finite differences in our DFT code, 4 runs (125 atoms): 391 to 1,701 s each on 16 vCPUs (AMD EPYC, Intel Xeon)."]}